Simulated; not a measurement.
{"formula": "GdCd4O(BO3)3", "space_group": "Cm", "property": "orbital make-up of the electronic states", "method": {"name": "r²SCAN, with Löwdin's projections of the states", "program": "our DFT code", "known_error": "In our tests on 61 crystals, our DFT code and VASP agreed within 0.05 eV on a centre and 1 point on a share nine times in ten, but another choice of orbitals often changes a share by 10 to 60% of itself, and typically moves a centre by 0.1 eV, or by 0.3 for an early metal's d and 0.7 for a metal's p."}, "notes": ["Our DFT code projects the states on free atoms' orbitals, made orthogonal by Löwdin's method, and our own script averages over energy, so counts and shares are approximate.", "A shell's centre is the mean energy of the middle 80% of its filled states, over all its element's atoms, and its marks are the means around their 10% and 90% points. Its count includes its share of the bonds, so a formally empty shell has one too.", "What a shell has below the lowest energy that is counted, as in the 2s bands of N, O and F, is left out, so its count can be short.", "In our tests against measurement (in arXiv:1505.05245 and arXiv:2007.11150), r²SCAN put the d states of Zn and Cd 1.6 to 3.2 eV too high.", "r²SCAN puts Gd's filled 4f states about 3 eV too high, and its empty ones too low.", "Energies are from the valence-band top, and states are counted down to −12 eV, or −17 for Cd 4d. A shell may have gaps between its marks, so its centre is a mean and needn't be a level. Weight in a distant band can pull a mark far out, and the centre too.", "The shares of the highest filled and the lowest empty state are means over any states that are degenerate with them. Those within 0.3 eV can differ, since a flatter band nearby can outweigh that state.", "The d shell of Gd is wide enough to take in part of the neighbours' states, so its weight in the filled states can be too high.", "These states are calculated without spin–orbit coupling, which would split Gd 4f.", "The remaining notes are on the crystal's structure and ground state.", "The gap in r²SCAN is typically 20 to 30% too narrow, by our tests.", "r²SCAN can choose the wrong magnetic order, or give one to a crystal that really has none."], "caution": "Some of these results are doubtful; see the notes after them.", "values": {"filled_shells": {"Gd 5d": {"electrons_per_atom": 1.2, "centre_eV": -2.97, "lower_mark_eV": -5.7, "upper_mark_eV": -1.0}, "Gd 4f": {"electrons_per_atom": 7.1, "centre_eV": -2.48, "lower_mark_eV": -2.8, "upper_mark_eV": -1.8}, "Cd 4d": {"electrons_per_atom": 9.9, "centre_eV": -6.43, "lower_mark_eV": -7.1, "upper_mark_eV": -4.5}, "B 2p": {"electrons_per_atom": 1.1, "centre_eV": -4.57, "lower_mark_eV": -6.8, "upper_mark_eV": -2.7}, "O 2p": {"electrons_per_atom": 5.1, "centre_eV": -2.79, "lower_mark_eV": -6.3, "upper_mark_eV": -0.6}}, "shares_within_0.3_eV_of_the_valence_band_top_percent": {"O 2p": 91, "Cd 4d": 6, "Gd 5d": 1, "Gd 4f": 1, "the rest": 2}, "shares_within_0.3_eV_of_the_conduction_band_bottom_percent": {"O 2p": 7, "Gd 5d": 1, "B 2p": 1, "the rest": 91}, "shares_of_the_highest_filled_state_percent": {"O 2p": 90, "Cd 4d": 8, "the rest": 1}, "shares_of_the_lowest_empty_state_percent": {"O 2p": 4, "Gd 5d": 1, "the rest": 94}}, "structure": {"cell": {"a": 7.934, "b": 15.711, "c": 3.528, "beta": 100.12}, "sites": [["Gd", "2a", 0.0018, 0, -0.0058], ["Cd", "4b", 0.1435, 0.3874, 0.336], ["Cd", "4b", 0.2677, 0.1842, 0.6394], ["B", "2a", 0.3752, 0, 0.7082], ["B", "4b", 0.4579, 0.3036, 0.091], ["O", "2a", 0.2011, 0, 0.5849], ["O", "2a", 0.8224, 0, 0.4209], ["O", "4b", 0.0968, 0.1435, 0.0736], ["O", "4b", 0.298, 0.3255, 0.8963], ["O", "4b", 0.4614, 0.0764, 0.7691], ["O", "4b", 0.4797, 0.232, 0.3158]], "relaxed_in": "r²SCAN", "starting_structure": "a measured one from the Crystallography Open Database"}, "ground_state": {"method": "r²SCAN", "program": "our DFT code", "energy_above_hull_meV_per_atom": 6, "magnetic_order": "antiferromagnetic"}, "notes_on_the_results": {"notes": ["The rest of the states lies in shells that aren't named, such as most elements' outer s, or in no orbital, as between the atoms. At the conduction-band bottom it is so large that the named shells are a poor description. Most metals' empty p shells aren't projected on, so their neighbours' counts and shares take in part of that weight."]}, "run_times": {"this_property": ["Our DFT code, r²SCAN single point with density of states (36 atoms, 4×4×4 k-mesh, 8×8×8 k-mesh for the density of states, spin-polarised): 4.0 min on 16 vCPUs (AMD EPYC)."]}}